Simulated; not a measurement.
{"formula": "MgZnMnSiO6", "space_group": "Cmce", "property": "band gap", "method": {"name": "HSE06, without phonons or spin–orbit coupling", "program": "dft", "known_error": "In our tests on 44 magnetic insulators of 3d metals, HSE06 missed the measured gap, mostly an edge of absorption, by 0.7 eV on average, and was usually too wide."}, "notes": ["The least direct gap is taken within one spin.", "HSE06's band edges were sought on its k-mesh, at points where the ground state's bands lie at or near their edges, and where its own levels pointed to a narrower gap. So a place that symmetry doesn't fix is usually taken from those bands, and is only rough.", "Excitations within a partly filled d shell can absorb light far below this gap.", "Coordinates of k are in the reciprocal axes of the conventional cell.", "The remaining notes are on the crystal's structure and ground state.", "r²SCAN+U can choose the wrong magnetic order, or give one to a crystal that really has none."], "caution": "The crystal's structure or ground state is in some doubt; see the notes after the results.", "values": {"band_gap_eV": 3.13, "gap_type": "between opposite spins", "valence_top_at": "Γ", "conduction_bottom_at": "near k = (0.5, 0, 0)", "least_direct_gap_eV": 3.2, "least_direct_gap_at": "near k = (0.5, 0, 0)", "sizes_of_the_largest_moments_within_atomic_spheres_μB": {"Mn": 2.54, "O": 0.13}}, "structure": {"cell": {"a": 5.898, "b": 8.234, "c": 17.515}, "sites": [["Mg", "8c", 0.25, 0.25, 0], ["Zn", "8e", 0.25, 0.1148, 0.25], ["Mn", "8f", 0, 0.0142, 0.5839], ["Si", "8f", 0, 0.1312, 0.8469], ["O", "8d", 0.2938, 0, 0], ["O", "8f", 0, 0.2244, 0.5767], ["O", "8f", 0, 0.2438, 0.4191], ["O", "8f", 0, 0.2585, 0.2698], ["O", "16g", 0.2302, 0.0166, 0.8445]], "relaxed_in": "r²SCAN+U (U = 1.7 eV on Mn)", "starting_structure": "a calculated one from the Materials Project"}, "ground_state": {"method": "r²SCAN+U", "program": "dft", "energy_above_hull_meV_per_atom": 100, "band_gap_eV": 1.77, "magnetic_order": "ferromagnetic", "kind_of_order_is_decided_in_this_method": false}, "notes_on_the_results": {"notes": ["The valence top is in the minority spin, and the conduction bottom in the other.", "The remaining notes are on the crystal's structure and ground state.", "The magnetic order is undecided, since the lowest states are too close to rank with confidence.", "The gap depends on the order: in r²SCAN+U and on the same k-points, another state, with opposed spins and no net moment, has a gap that is 0.27 eV wider."]}, "run_times": {"this_property": ["HSE06 single point with band energies (40 atoms, 16 k-points, bands at 4 k-points, spin-polarised): 54 s on 16 vCPUs (AMD EPYC)."]}}